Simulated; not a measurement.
{"formula": "Na3GaF6", "space_group": "P2_1/c", "property": "Seebeck coefficient against doping and temperature", "of": {"carriers": "holes"}, "method": {"name": "Boltzmann equation at a constant relaxation time, on r²SCAN's bands with spin–orbit coupling", "program": "The DFT code and BoltzTraP2 26.3.1", "known_error": "In our only tests with gaps over 1 eV in r²SCAN, on three oxides and TiCoSb, whose gaps reach 2.2 eV, it fell short of all 14 measured coefficients, typically by a third."}, "notes": ["BoltzTraP2 interpolated the bands from 113 k-points that symmetry leaves distinct, and misses further points near the edges by about 2 meV.", "Each mass is that of one parabolic band with as many holes and the same conductivity or Seebeck coefficient.", "The values without an axis are for grains of all orientations side by side. In so low a symmetry the axes are the conductivity's principal ones, which are found anew at each doping and temperature.", "While one sign of carrier conducts, the coefficient depends on how the relaxation time changes with energy, and not on its length. The second set of values has scattering in proportion to the density of states, which in doped crystals missed measurements by more, nearly always falling short, and sometimes had the wrong sign.", "Doping only moves the Fermi level in the static crystal's bands, which is crude at 10²¹ per cm³. Phonon drag and polarons are left out, and whether the crystal can be so doped or so heated isn't calculated.", "The remaining notes are on the crystal's structure and ground state.", "The gap of a halide in r²SCAN is typically 25 to 35% too narrow, by our tests."], "caution": "Some of these results are doubtful; see the notes after them.", "values": {"net_doping_per_cm3": [1e+18, 1e+19, 1e+20, 1e+21], "seebeck_coefficient_microvolt_per_K": {"300 K": [837, 639, 440, 241], "600 K": [904, 706, 508, 310], "900 K": [955, 757, 559, 361]}, "seebeck_coefficient_with_scattering_by_density_of_states_microvolt_per_K": {"300 K": [803, 605, 407, 210], "600 K": [895, 697, 499, 303], "900 K": [957, 760, 562, 365]}, "seebeck_coefficient_by_axis_microvolt_per_K": {"best conducting": {"300 K": [830, 632, 433, 233], "600 K": [882, 683, 485, 286], "900 K": [925, 727, 528, 330]}, "second": {"300 K": [862, 664, 466, 270], "600 K": [952, 755, 557, 360], "900 K": [1004, 806, 608, 410]}, "third": {"300 K": [862, 663, 465, 269], "600 K": [957, 760, 561, 364], "900 K": [996, 799, 601, 402]}}, "conductivity_over_relaxation_time_1e18_per_ohm_m_s": {"300 K": [0.00072, 0.0072, 0.072, 0.67], "600 K": [0.00039, 0.0039, 0.038, 0.37], "900 K": [0.00029, 0.0029, 0.029, 0.28]}, "conductivity_over_relaxation_time_by_axis_1e18_per_ohm_m_s": {"best conducting": {"300 K": [0.0017, 0.017, 0.17, 1.6], "600 K": [0.0008, 0.008, 0.079, 0.76], "900 K": [0.00053, 0.0053, 0.053, 0.51]}, "second": {"300 K": [0.00028, 0.0028, 0.028, 0.26], "600 K": [0.00021, 0.0021, 0.021, 0.2], "900 K": [0.0002, 0.002, 0.02, 0.2]}, "third": {"300 K": [0.00021, 0.0021, 0.021, 0.19], "600 K": [0.00016, 0.0016, 0.016, 0.15], "900 K": [0.00015, 0.0015, 0.015, 0.15]}}, "fermi_level_below_the_valence_band_top_eV": {"300 K": [-0.21, -0.15, -0.09, -0.03], "600 K": [-0.47, -0.35, -0.23, -0.11], "900 K": [-0.74, -0.57, -0.39, -0.21]}, "conductivity_mass_in_electron_masses": {"300 K": [39, 39, 39, 42], "600 K": [73, 73, 73, 76], "900 K": [97, 97, 97, 99]}, "seebeck_mass_in_electron_masses": {"300 K": [14, 14, 14, 14], "600 K": [12, 12, 12, 12], "900 K": [12, 12, 12, 12]}, "highest_power_factor_over_relaxation_time_1e10_W_per_m_K2_s": {"300 K": 3.9, "600 K": 3.6, "900 K": 3.7}, "doping_at_that_power_factor_per_cm3": {"300 K": 1e+21, "600 K": 1e+21, "900 K": 1e+21}, "seebeck_coefficient_at_that_power_factor_microvolt_per_K": {"300 K": 241, "600 K": 310, "900 K": 361}, "gap_of_these_bands_eV": 7.15}, "structure": {"cell": {"a": 5.418, "b": 5.68, "c": 9.478, "beta": 124.32}, "sites": [["Na", "2a", 0, 0, 0], ["Na", "4e", 0.2255, 0.0613, 0.7449], ["Ga", "2d", 0.5, 0, 0.5], ["F", "4e", 0.1636, 0.1774, 0.4479], ["F", "4e", 0.2608, 0.7232, 0.4281], ["F", "4e", 0.3928, 0.0547, 0.2745]], "relaxed_in": "r²SCAN", "starting_structure": "a calculated one from the Open Quantum Materials Database"}, "ground_state": {"method": "r²SCAN", "program": "dft", "energy_above_hull_meV_per_atom": 0, "magnetic_order": "none"}, "notes_on_the_results": {"notes": ["The holes are so heavy that they may hop rather than move in bands, which the calculation assumes.", "The bands have a gap of 7.15 eV, against a gap of 7.16 eV without spin–orbit coupling.", "Within 0.3 eV of their top, the valence bands have maxima at the zone-boundary point k = (0.5, 0, 0) (one valley, shared by 2 bands), at the zone-boundary point k = (0.5, 0, 0) (one valley, 0.09 eV lower), at a point near k = (0.1, 0.35, −0.2) (one valley, 0.09 eV lower), at the zone-boundary point k = (0, 0.5, 0) (one valley, 0.11 eV lower) and further off at other points. Here k is in the reciprocal axes of the conventional cell. Valleys with a barrier of under 15 meV between them count as one.", "The highest power factor is sought among the dopings of 10¹⁷ to 10²¹ per cm³ that give the coefficient the carriers' own sign, and leave the Fermi level within 0.5 eV of the gap. At 300, 600 and 900 K it is still rising at one of those limits."]}, "run_times": {"this_property": ["r²SCAN+SOC single point with band energies, 3 runs (20 atoms, 36 k-points): from 20 s (bands at 18 k-points) to 51 s (bands at 82 k-points) on 16 vCPUs (Intel Xeon), summing to 1.7 min.", "BoltzTraP2, band interpolation and Boltzmann transport (20 atoms, 25 bands, 113 irreducible k-points): 6 s on 4 vCPUs (AMD EPYC).", "BoltzTraP2, band interpolation and search for valleys (20 atoms, 25 bands, 113 irreducible k-points): 2 s on 4 vCPUs (AMD EPYC).", "Together these used 28 vCPU-minutes."]}}